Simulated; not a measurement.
{"property": "binding of a point defect to a dislocation", "host": "Si", "host_structure": "diamond-cubic", "dislocation": "Frank partial of vacancy type", "burgers_vector": "1/3⟨111⟩, 3.14 Å long", "line": "⟨110⟩", "fault_plane": "{111}", "form": "5/7 ring, with every atom fourfold (rings as seen along the line), which in r²SCAN lies 0.07 eV/Å above the lowest form found", "defect": "Au in place of Si", "series": ["Substitutes for Si, and its vacancy, at the Frank partial of vacancy type in Si, by defect", "Au in place of Si at the dislocations of Si, by dislocation", "Substitutional Au at the Frank partial of vacancy type in diamond-cubic elements, by host"], "definition": "The defect's energy in the perfect crystal less that at its best place found at the core, each over the same cell without it, so that a positive value means attraction. The defect is defined by the atoms added and removed, and may take any shape. The main value has the Fermi level at the middle of each method's own gap, and on each side the charge that HSE06 makes stable there, among those found. The cores' own bands keep their filling.", "cell": "A periodic cell of 616 atoms, 15.4 Å long along the line, has two straight dislocations of opposite sign, joined by a ribbon of intrinsic stacking fault. Each lies 16 Å from the nearest other, and the cell was strained to cancel its mean stress, except along the line. One dislocation takes the defect.", "method": "Plane-wave PAW DFT in our DFT code, at 0 K, with no vibrations or spin–orbit coupling. Every run has a cutoff of 330 eV (the middle of its fade, and below the program's default for many elements) and Gaussian smearing of 0.01 eV. r²SCAN relaxed the structures, at its own lattice. The values in HSE06 and a dielectric-dependent r²SCAN hybrid (8.5% exact exchange, which is 1/ε∞ in r²SCAN) are single points on those. Each supercell's energy follows our DFT code's search for lower electronic states, magnetic ones included. The reference is a perfect supercell of 576 atoms with the same length along the line. Forces are under 0.02 eV/Å, at the k-point (¼, ¼, ¼). Charged cells have Kumagai and Oba's correction, with r²SCAN's static permittivity (a mean of 11.7), and the two cells are aligned by the potential at the atoms farthest from the cores. A charge counts only where our own test finds its carriers bound to the defect, and not spread through the cell or along a core. A carrier that only a hybrid's own relaxation would trap is missed.", "search": "At the core the learned potential PET-MAD made 65 relaxations, from unlike sites and from random leaps. At each charge of the main search another learned potential relaxed 45 starts. DFT relaxed 12 structures: the lowest of those and some sites picked for their strain or bonding, and at other charges its own lowest and some with a bond opened. The perfect crystal was searched likewise, with 11 in DFT.", "known_errors": "This kind of calculation missed its small check against measurements. In Si, r²SCAN binds neutral O 44% and neutral B 90% more strongly than measured, and neutral Au 53% more weakly, though measurements average over sites. A weaker check of sites, mostly against images of nitride alloys, passed with 9 of 10: in eight cases in GaN, AlN and diamond (four from one experiment) r²SCAN puts the solute on the observed side of the core, as its size alone would, and in GaN it picks the dislocation that gathers more Al, but not the one that gathers more Mg. Binding energies in other hosts, and the charge levels, are unchecked. In 15 repeats, a cell with 1.8 times the atoms changed r²SCAN's binding by 0.025 eV (3%) on average, and by up to 0.08 eV (20%) for a charged dopant in GaAs. In 5, a longer line changed it by 0.016 eV (1%) on average. In 29 random cases, two searches from different seeds, one twice as wide and neither with exchanges of atoms, gave main values within 0.05 eV in 25. For a vacancy and an interstitial in SiC they differed by 0.6 and 0.7 eV (19 and 66%). In 6 cases the energy at some charge differed by over 0.1 eV, so the other charges and the levels are less sure. On 67 bindings in 14 semiconductors, r²SCAN in VASP differed by 0.024 eV (2%) on average, and at most by 0.18 eV (43%), for Cu in InP. That leaves out five in which VASP ended in another spin state, and those in which it gave no value. In 58 tests of r²SCAN, PBEsol and RPBE on small cells, these settings gave forces within 0.5% of those at 600 eV with the default cores.", "charge": {"at_the_core": -1, "in_the_perfect_crystal": 0}, "binding_energy_eV": {"r²SCAN": 2.2, "HSE06": 2.35, "dielectric-dependent r²SCAN hybrid": 2.26}, "agreement": "All find attraction. They span 0.15 eV, or 7% of their mean size.", "second_code": {"about": "r²SCAN single points on the same structures and k-points, in VASP at 520 eV with its own PAW files and from the same starting moments, with the charge 0 on both sides.", "binding_eV": {"VASP": 2.06, "our DFT code": 2.05}}, "by_charge": {"+3": {"r²SCAN at the core": "not calculated", "r²SCAN in the perfect crystal": "4 Si at 2.43–2.44 Å, 0.0 μB, and metastable, as freeing carriers to a band gains 0.34 eV"}, "+2": {"r²SCAN at the core": "not calculated", "r²SCAN in the perfect crystal": "4 Si at 2.43–2.44 Å, 1.0 μB, and metastable, as freeing carriers to a band gains 0.12 eV"}, "+1": {"r²SCAN at the core": "5 Si at 2.44–2.59 Å, 0.0 μB, but not stable while the clean core is neutral, so the core itself may hold these carriers", "r²SCAN in the perfect crystal": "4 Si at 2.42 Å, 0.0 μB"}, "0": {"r²SCAN at the core": "4 Si at 2.44–2.50 Å, 1.0 μB", "r²SCAN in the perfect crystal": "4 Si at 2.42 Å, 3.0 μB", "binding_eV": {"r²SCAN": 2.05, "HSE06": 2.13}}, "−1": {"r²SCAN at the core": "4 Si at 2.44–2.49 Å, 0.0 μB", "r²SCAN in the perfect crystal": "4 Si at 2.39 Å, 0.0 μB", "binding_eV": {"r²SCAN": 2.31, "HSE06": 2.45}}, "−2": {"r²SCAN at the core": "not calculated", "r²SCAN in the perfect crystal": "4 Si at 2.37 Å, 1.0 μB, and metastable, as freeing carriers to a band gains 0.17 eV"}}, "charge_levels": {"about": "Transitions between the charges that count, in eV above the perfect crystal's valence edge, so with no shallow, hydrogen-like ones. HSE06 has only the charges that r²SCAN makes stable in or near its gap, at the core or in the crystal. The core's are given only within the window in which the clean core stays neutral, as judged by the clean array's bands and by opening a bond to trap two carriers.", "r²SCAN": {"crystal's_gap": 0.77, "in_the_perfect_crystal": {"+1/0": 0.14, "0/−1": 0.5}, "window": [0.15, 0.54], "at_the_core": {"0/−1": 0.24}, "binding_eV_with_the_Fermi_level_at_the_window's_ends": [2.05, 2.31]}, "HSE06": {"crystal's_gap": 1.15, "in_the_perfect_crystal": {"+1/0": 0.26, "0/−1": 0.67}, "window": [0.17, 0.92], "at_the_core": {"0/−1": 0.35}, "binding_eV_with_the_Fermi_level_at_the_window's_ends": [2.03, 2.45]}}, "by_place": {"about": "r²SCAN's binding at each unlike place that it relaxed, with the charge −1 there and in the perfect crystal.", "columns": ["x from the core's middle (Å)", "y", "the clean site's volume (% over the crystal's)", "nearest atoms", "binding (eV)"], "rows": [[1.8, -1.0, 5.8, "4 Si at 2.44–2.49 Å", 2.31], [-0.1, -0.1, -3.4, "5 Si at 2.39–2.79 Å", 1.9], [2.5, 0.2, 4.9, "5 Si at 2.43–2.66 Å", 1.8], [2.6, 2.5, 9.8, "4 Si at 2.43–2.49 Å", 1.05], [-2.3, 1.2, -10.0, "6 Si at 2.44–2.55 Å", 0.9], [-7.4, 10.7, 0.2, "4 Si at 2.38–2.39 Å", 0.09, "between the dislocations"]]}, "structures_in_r²SCAN": {"about": "Of the main states. Atoms are given in Å from the guest, with z along the line, and at the core y normal to {111}. The crystal's nearest neighbours are 2.36 Å apart. A Löwdin charge depends on its basis, and suits only a comparison of the two places.", "clean_core": {"period_ang": 3.85, "in_7.70_ang_of_line": {"rings_of_3_4_5_or_7_atoms": {"5": 4, "7": 6}, "atoms_without_their_four_usual_neighbours": {}}, "shortest_and_longest_bonds_ang": {"Si–Si": [2.26, 2.56]}, "least_and_greatest_bond_angle_deg": [85, 134]}, "at_the_core": {"ang_from_the_core's_middle": 2.1, "side": "away from the extra half-plane (stretched)", "clean_site's_Voronoi_volume_percent_over_the_crystal's": 5.8, "clean_site's_neighbours": {"Si": 4}, "electron's_potential_energy_at_the_clean_site_over_the_far_atoms'_eV": -0.27, "nearest_atoms": "4 Si at 2.44–2.49 Å", "ang_off_its_site": 0.22, "host_atoms_that_moved_over_0.3_bonds": 0, "Lowdin_charge_e": 0.62, "moment_added_to_the_cell_muB": 0.0, "charge_correction_eV": 0.06, "atoms": ["Au 0.00 0.00 0.00", "Si 1.11 1.16 1.84", "Si -0.26 -2.43 0.19", "Si 0.65 1.25 -2.03", "Si -1.90 0.90 -1.33", "Si -2.49 2.07 0.64", "Si -2.01 0.86 2.68", "Si 2.96 0.33 -1.84", "Si 0.02 0.10 3.65", "Si 0.91 -3.14 -1.75", "Si 3.28 0.34 2.01", "Si 0.96 -3.19 2.05", "Si -3.58 -0.81 -1.52", "Si -0.07 0.13 -4.08", "Si 3.08 -2.11 -1.79", "Si 0.82 3.73 -1.79"]}, "in_the_perfect_crystal": {"nearest_atoms": "4 Si at 2.42 Å", "ang_off_its_site": 0.0, "host_atoms_that_moved_over_0.3_bonds": 0, "Lowdin_charge_e": 0.69, "moment_added_to_the_cell_muB": 3.0, "guest's_Hirshfeld_moment_muB": 0.56, "relaxation_volume_from_the_cell's_pressure_ang3": 3.2, "atoms": ["Au 0.00 0.00 0.00", "Si 1.14 -0.81 1.97", "Si 0.00 2.42 0.00", "Si 1.14 -0.81 -1.98", "Si -2.28 -0.81 0.00", "Si 0.00 0.00 3.85", "Si 0.00 0.00 -3.86", "Si -1.11 3.15 1.93", "Si 2.23 3.15 0.00", "Si -3.34 0.00 1.93", "Si 3.34 0.00 -1.93", "Si 3.34 0.00 1.93", "Si -2.23 -3.15 0.00", "Si 1.12 -3.15 1.93", "Si -1.11 3.15 -1.93", "Si -3.34 0.00 -1.93", "Si 1.12 -3.15 -1.93"]}}, "run_times": ["r²SCAN relaxation of the host alone in the dipole's cell, with a search for lower electronic states, in our DFT code (616 atoms): 462 s on 32 vCPUs (AMD EPYC).", "a search of a defect's sites and shapes, with the learned potential PET-MAD, 2 runs (576 to 616 atoms): 183 to 252 s each on 16 vCPUs (AMD EPYC).", "r²SCAN relaxation of the defect in the dipole's cell, with a search for lower electronic states, in our DFT code, 12 runs (616 atoms): 38 to 98 s each on one H100.", "relaxations with a learned potential, and not DFT, 9 runs (576 to 616 atoms): 6 to 14 s each on one shared H100.", "r²SCAN relaxation of the host after the guest has left, in the dipole's cell, with a search for lower electronic states, in our DFT code, 3 runs (616 atoms): 29 to 31 s each on one H100.", "HSE06 single point of the defect in the dipole's cell, with a search for lower electronic states, in our DFT code, 2 runs (616 atoms): 58 to 67 s each on one H100.", "HSE06 single point of the host alone in the dipole's cell, with a search for lower electronic states, in our DFT code (616 atoms): 51 s on one H200.", "r²SCAN relaxation of carriers that the clean core traps, in the dipole's cell, with a search for lower electronic states, in our DFT code, 2 runs (616 atoms): 401 to 707 s each on 32 vCPUs (AMD EPYC).", "dielectric-dependent r²SCAN hybrid single point of the defect in the dipole's cell, with a search for lower electronic states, in our DFT code (616 atoms): 73 s on one H100.", "dielectric-dependent r²SCAN hybrid single point of the host alone in the dipole's cell, with a search for lower electronic states, in our DFT code (616 atoms): 67 s on one H200.", "r²SCAN relaxation of the host alone in the perfect supercell, with a search for lower electronic states, in our DFT code (576 atoms): 321 s on 32 vCPUs (AMD EPYC).", "r²SCAN relaxation of the defect in the perfect supercell, with a search for lower electronic states, in our DFT code, 9 runs (576 atoms): 715 to 1,424 s each on 32 vCPUs (AMD EPYC).", "r²SCAN relaxation of the defect in the perfect supercell, with a search for lower electronic states, in our DFT code, 2 runs (576 atoms): 53 to 56 s each on one H100.", "HSE06 single point of the defect in the perfect supercell, with a search for lower electronic states, in our DFT code, 3 runs (576 atoms): 54 to 78 s each on one H100.", "HSE06 single point of the host alone in the perfect supercell, with a search for lower electronic states, in our DFT code (576 atoms): 47 s on one H100.", "HSE06 single point of the defect in the perfect supercell, with a search for lower electronic states, in our DFT code, 3 runs (576 atoms): 53 to 64 s each on one H200.", "dielectric-dependent r²SCAN hybrid single point of the defect in the perfect supercell, with a search for lower electronic states, in our DFT code (576 atoms): 96 s on one H200.", "dielectric-dependent r²SCAN hybrid single point of the host alone in the perfect supercell, with a search for lower electronic states, in our DFT code (576 atoms): 56 s on one H200."]}